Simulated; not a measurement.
{"material": "amorphous Sn₀.₉Si₀.₁O₂ on InGaAs₂", "family": "amorphous insulators on silicon, germanium and other cubic channels", "design": {"channel": "InGaAs2", "host": "Sn", "guest": "Si", "share": 0.1, "nitrogen": 0}, "what": "one periodic stack of amorphous Sn₀.₉Si₀.₁O₂ and InGaAs₂(001), with two interfaces", "formula": "Ga24In24Sn45As40O112Si5", "method": "A stack is periodic, with two abrupt interfaces on InGaAs₂(001), and has no native oxide, interlayer, hydrogen or fixed charge. Both of the channel's faces end in Ga and In. The insulator has just enough extra anions to take the electrons of the faces' cut bonds. The channel is an unstrained, ordered cell of eight atoms, and not a random alloy. The insulator was melted and quenched between the faces by the learned potential PET-MAD, with every mass set to 25 u, under restraints that keep the channel whole, its back bonds free of anions, the anions apart and the film unpolarised. Then r²SCAN relaxed it for up to about eight steps at one k-point, with the channel's inner planes held, and lined up the two sides by the potentials at their atoms. The insulator's edges are medians over 6 cells of the glass alone, which PET-MAD quenched and r²SCAN relaxed. They are from PBE0 with 1/ε∞ of exact exchange, in one snapshot of PET-MAD's zero-point and 300 K vibrations. The channel's edges are HSE06's at r²SCAN's lattice, with the valence edge raised as spin–orbit coupling raises r²SCAN's. The code is our DFT code, but for the channel's lattice and spin–orbit shift and the glass's ε∞, which are VASP's.", "check_against_measurements": {"summary": "This method failed its check, against internal photoemission from one group on 12 channels and photoemission from seven groups on silicon. Between channels, a change in the insulator's conduction edge over the channel's valence edge was 0.68 eV off (root mean square), where 0.5 was allowed and predicting no change gives 0.70. A change of insulator was 0.69 eV off for electrons, against 0.64, and 0.87 for holes, against 0.92. Without silica, both were about twice as far off as predicting no change. Against internal photoemission, the conduction edges of insulators other than silica lay 0.5 eV too low on silicon, on average, and 0.5 eV too high on germanium. Barriers for holes were 0.7 eV too high on average, and Al₂O₃'s and HfO₂'s on silicon 0.9 to 2.3 eV too high. Nine of the alloy channels weren't compared, SiGe among them. The channel's gap, which the barrier for electrons subtracts, is unchecked, as are the density, the permittivity and the bonds.", "properties": {}}, "caveats": ["The potential feels no long-range field, and it sets where the ions near the interface end up, and so the interface's dipole. Melting eight pairs again in r²SCAN moved their mean barriers by up to 0.7 eV, and the standard errors leave that out.", "A stack has a gap if r²SCAN gives it over 0.3 eV at its one k-point. The others are averaged in, and the mean is unsound if they are the majority.", "By our own rule, a cell is partly crystallised if its cations' strongest Bragg peak is over half a perfect crystal's. Glassy ones have 0.15 to 0.4 of it, and some lie between.", "The hybrid's gaps of these glasses can miss those of real films by about 2 eV either way. Silica's is 9.9 eV against a measured 8.9 (Afanas'ev and Stesmans, 2000)."], "this_stack": {"electron_barrier_ev": null, "hole_barrier_ev": null, "r2scan_gap_at_one_k_point_ev": 0.095}, "mean_of_all_stacks": {"electron_barrier_ev": null, "hole_barrier_ev": null, "percent_with_a_gap": 10.0}, "partly_crystallised": false, "strongest_bragg_peak_of_the_cations": 0.209, "mean_atom_of_the_channel_faces": {"bonds_to_insulator_anions": 2.625, "bonds_to_insulator_cations": 0.0, "bonds_along_the_face": 0.0, "share_with_under_four_bonds": 0.0}, "largest_force_left_ev_angstrom": 0.133, "quench_ps": 14.1, "structure_from_learned_potential": {"lattice_angstrom": [[11.782, 0.0, 0.0], [0.0, 11.782, 0.0], [0.0, 0.0, 32.301]], "sites_fractional": [["Ga", 0.0065, 0.9904, 0.4485], ["In", 0.2181, 0.2274, 0.4546], ["Ga", 0.9531, 0.5131, 0.4627], ["In", 0.2667, 0.7764, 0.4516], ["Ga", 0.5082, 0.0057, 0.462], ["In", 0.7454, 0.2577, 0.4653], ["Ga", 0.4979, 0.5302, 0.454], ["In", 0.7642, 0.7484, 0.4636], ["As", 0.1017, 0.381, 0.4138], ["As", 0.3901, 0.1321, 0.4128], ["As", 0.1203, 0.8743, 0.402], ["As", 0.3882, 0.6422, 0.4052], ["As", 0.6106, 0.3792, 0.416], ["As", 0.8821, 0.1325, 0.4148], ["As", 0.6217, 0.8749, 0.4161], ["As", 0.8753, 0.6297, 0.4049], ["Ga", 0.9997, 0.2516, 0.3665], ["In", 0.2606, 0.0095, 0.3642], ["Ga", 0.0003, 0.7479, 0.3621], ["In", 0.2477, 0.498, 0.3674], ["Ga", 0.5004, 0.2546, 0.3667], ["In", 0.7506, 0.0024, 0.368], ["Ga", 0.5099, 0.7609, 0.3645], ["In", 0.7433, 0.4936, 0.3651], ["As", 0.1151, 0.125, 0.3191], ["As", 0.385, 0.375, 0.3191], ["As", 0.1151, 0.625, 0.3191], ["As", 0.385, 0.875, 0.3191], ["As", 0.6151, 0.125, 0.3191], ["As", 0.885, 0.375, 0.3191], ["As", 0.6151, 0.625, 0.3191], ["As", 0.885, 0.875, 0.3191], ["Ga", 0.0, 0.0, 0.2736], ["In", 0.25, 0.25, 0.2736], ["Ga", 0.0, 0.5, 0.2736], ["In", 0.25, 0.75, 0.2736], ["Ga", 0.5, 0.0, 0.2736], ["In", 0.75, 0.25, 0.2736], ["Ga", 0.5, 0.5, 0.2736], ["In", 0.75, 0.75, 0.2736], ["As", 0.1151, 0.375, 0.228], ["As", 0.385, 0.125, 0.228], ["As", 0.1151, 0.875, 0.228], ["As", 0.385, 0.625, 0.228], ["As", 0.6151, 0.375, 0.228], ["As", 0.885, 0.125, 0.228], ["As", 0.6151, 0.875, 0.228], ["As", 0.885, 0.625, 0.228], ["Ga", 0.0, 0.25, 0.1824], ["In", 0.25, 0.0, 0.1824], ["Ga", 0.0, 0.75, 0.1824], ["In", 0.25, 0.5, 0.1824], ["Ga", 0.5, 0.25, 0.1824], ["In", 0.75, 0.0, 0.1824], ["Ga", 0.5, 0.75, 0.1824], ["In", 0.75, 0.5, 0.1824], ["As", 0.1151, 0.125, 0.1368], ["As", 0.385, 0.375, 0.1368], ["As", 0.1151, 0.625, 0.1368], ["As", 0.385, 0.875, 0.1368], ["As", 0.6151, 0.125, 0.1368], ["As", 0.885, 0.375, 0.1368], ["As", 0.6151, 0.625, 0.1368], ["As", 0.885, 0.875, 0.1368], ["Ga", 0.0101, 0.9972, 0.0906], ["In", 0.2571, 0.2355, 0.0863], ["Ga", 0.0038, 0.492, 0.0924], ["In", 0.2549, 0.7479, 0.0907], ["Ga", 0.5006, 0.0017, 0.0858], ["In", 0.7564, 0.2431, 0.0882], ["Ga", 0.5018, 0.498, 0.0932], ["In", 0.7478, 0.7519, 0.09], ["As", 0.1127, 0.3675, 0.0455], ["As", 0.3838, 0.1099, 0.0328], ["As", 0.1418, 0.888, 0.0444], ["As", 0.3892, 0.6174, 0.0471], ["As", 0.6115, 0.3765, 0.0487], ["As", 0.9022, 0.1178, 0.0438], ["As", 0.6197, 0.8746, 0.04], ["As", 0.8864, 0.6161, 0.0496], ["Ga", 0.9925, 0.2675, 0.9925], ["In", 0.2831, 0.9385, 0.9715], ["Ga", 0.0232, 0.7418, 0.0161], ["In", 0.2503, 0.4912, 0.0031], ["Ga", 0.4888, 0.2726, 0.9973], ["In", 0.7867, 0.9783, 0.9963], ["Ga", 0.5106, 0.7262, 0.999], ["In", 0.7386, 0.5084, 0.003], ["O", 0.0543, 0.4883, 0.5112], ["O", 0.4941, 0.5572, 0.7194], ["O", 0.3871, 0.3797, 0.9748], ["O", 0.3037, 0.9598, 0.5688], ["Sn", 0.1331, 0.3623, 0.7135], ["Sn", 0.6001, 0.9018, 0.6736], ["O", 0.1865, 0.0459, 0.9328], ["O", 0.4198, 0.0544, 0.6265], ["Si", 0.7639, 0.334, 0.8467], ["O", 0.63, 0.1049, 0.4792], ["O", 0.4732, 0.97, 0.7044], ["O", 0.8717, 0.6872, 0.8356], ["O", 0.0853, 0.0374, 0.7718], ["O", 0.1273, 0.6471, 0.9895], ["O", 0.7872, 0.0313, 0.7843], ["O", 0.0775, 0.2725, 0.9457], ["O", 0.2371, 0.9813, 0.6943], ["O", 0.7921, 0.9967, 0.5606], ["O", 0.8027, 0.2704, 0.8886], ["O", 0.9959, 0.2151, 0.5491], ["O", 0.8348, 0.1235, 0.9528], ["O", 0.4104, 0.3077, 0.552], ["Sn", 0.4682, 0.9088, 0.5832], ["Sn", 0.861, 0.7803, 0.9295], ["Sn", 0.5995, 0.6573, 0.542], ["O", 0.1079, 0.2515, 0.8347], ["Sn", 0.7819, 0.5457, 0.6281], ["O", 0.225, 0.2038, 0.585], ["Sn", 0.0264, 0.7465, 0.6204], ["O", 0.1448, 0.4254, 0.7738], ["O", 0.552, 0.9316, 0.8176], ["Sn", 0.8822, 0.7926, 0.6977], ["O", 0.1683, 0.8265, 0.9311], ["O", 0.7642, 0.6479, 0.9103], ["O", 0.9216, 0.5411, 0.7758], ["O", 0.2326, 0.0679, 0.8538], ["Sn", 0.434, 0.4399, 0.6831], ["O", 0.0615, 0.3941, 0.595], ["O", 0.583, 0.7374, 0.6849], ["O", 0.4002, 0.7908, 0.9631], ["O", 0.0758, 0.6858, 0.7952], ["O", 0.0616, 0.2515, 0.6668], ["O", 0.7174, 0.6703, 0.5924], ["Sn", 0.3934, 0.9902, 0.843], ["O", 0.3264, 0.6009, 0.7866], ["Sn", 0.2474, 0.993, 0.5114], ["O", 0.1808, 0.8164, 0.6122], ["O", 0.7492, 0.2453, 0.717], ["O", 0.9296, 0.8716, 0.4755], ["O", 0.1123, 0.4795, 0.6703], ["O", 0.3253, 0.2596, 0.7988], ["O", 0.3427, 0.4367, 0.8491], ["O", 0.4375, 0.586, 0.9222], ["Sn", 0.6504, 0.0798, 0.817], ["O", 0.2228, 0.8114, 0.7586], ["O", 0.3334, 0.02, 0.7839], ["Si", 0.9396, 0.668, 0.7936], ["O", 0.4547, 0.7407, 0.5631], ["O", 0.4912, 0.3861, 0.7887], ["O", 0.6096, 0.1865, 0.5963], ["Sn", 0.9558, 0.375, 0.5398], ["O", 0.3165, 0.5496, 0.5596], ["O", 0.4934, 0.1304, 0.8462], ["O", 0.6226, 0.8892, 0.6115], ["O", 0.4242, 0.3307, 0.634], ["O", 0.7031, 0.4442, 0.9438], ["O", 0.0081, 0.9126, 0.7146], ["Sn", 0.4419, 0.4429, 0.5851], ["Sn", 0.2578, 0.9672, 0.6313], ["O", 0.3838, 0.8312, 0.6326], ["O", 0.4519, 0.7725, 0.7511], ["Sn", 0.3201, 0.4349, 0.7858], ["O", 0.7151, 0.0557, 0.871], ["O", 0.0242, 0.7147, 0.6802], ["O", 0.3016, 0.4102, 0.7199], ["O", 0.8709, 0.8291, 0.6341], ["Sn", 0.6632, 0.087, 0.541], ["Sn", 0.4043, 0.7492, 0.8999], ["O", 0.6958, 0.4531, 0.7514], ["O", 0.403, 0.5543, 0.6335], ["O", 0.7991, 0.6318, 0.6892], ["Sn", 0.541, 0.7631, 0.8101], ["O", 0.9079, 0.773, 0.7622], ["Sn", 0.0807, 0.0679, 0.7037], ["Sn", 0.2285, 0.5052, 0.5078], ["Sn", 0.8881, 0.2654, 0.6817], ["O", 0.5264, 0.9892, 0.5341], ["O", 0.6006, 0.2102, 0.9653], ["O", 0.316, 0.1476, 0.5107], ["O", 0.1365, 0.8607, 0.8331], ["O", 0.3803, 0.8038, 0.8315], ["O", 0.9508, 0.5815, 0.6166], ["O", 0.6541, 0.273, 0.8241], ["O", 0.8656, 0.2288, 0.6213], ["Si", 0.2904, 0.2484, 0.5444], ["O", 0.8536, 0.4288, 0.6678], ["O", 0.8739, 0.3856, 0.4837], ["O", 0.3881, 0.9206, 0.8993], ["Sn", 0.3114, 0.6859, 0.6043], ["Sn", 0.0154, 0.3791, 0.8098], ["O", 0.5531, 0.696, 0.8684], ["O", 0.9585, 0.7863, 0.5638], ["O", 0.3677, 0.9213, 0.4754], ["Sn", 0.1554, 0.1963, 0.8995], ["Sn", 0.7496, 0.0731, 0.7271], ["O", 0.8608, 0.3209, 0.8115], ["O", 0.3667, 0.4715, 0.4762], ["O", 0.6519, 0.427, 0.6262], ["Sn", 0.7325, 0.3055, 0.592], ["O", 0.127, 0.0714, 0.4753], ["O", 0.1057, 0.0549, 0.6357], ["Sn", 0.8373, 0.4926, 0.7257], ["O", 0.1497, 0.6099, 0.6063], ["Sn", 0.1465, 0.6554, 0.9282], ["O", 0.2176, 0.5021, 0.9377], ["Sn", 0.2023, 0.1449, 0.796], ["Sn", 0.7448, 0.2737, 0.9467], ["Sn", 0.8776, 0.5609, 0.8757], ["O", 0.7394, 0.24, 0.5329], ["O", 0.0138, 0.4774, 0.8594], ["O", 0.5231, 0.3907, 0.893], ["O", 0.7606, 0.9149, 0.9356], ["O", 0.5979, 0.1374, 0.7607], ["Sn", 0.8558, 0.0398, 0.8994], ["O", 0.9625, 0.3578, 0.732], ["Sn", 0.0229, 0.7551, 0.5068], ["Sn", 0.0646, 0.8687, 0.7718], ["O", 0.1663, 0.2012, 0.7342], ["Si", 0.5429, 0.6824, 0.728], ["O", 0.8992, 0.6434, 0.4949], ["O", 0.3131, 0.2639, 0.898], ["O", 0.9139, 0.8211, 0.9855], ["Si", 0.069, 0.5062, 0.6246], ["O", 0.7491, 0.9027, 0.7063], ["O", 0.9118, 0.1058, 0.7011], ["O", 0.2108, 0.3316, 0.5151], ["Sn", 0.6071, 0.5551, 0.9124], ["O", 0.9794, 0.6517, 0.9166], ["O", 0.0162, 0.0884, 0.8824], ["O", 0.1625, 0.6507, 0.483], ["O", 0.2524, 0.6744, 0.8779], ["O", 0.7404, 0.4692, 0.8584], ["Sn", 0.5185, 0.179, 0.6511], ["O", 0.6014, 0.6272, 0.4804], ["O", 0.8254, 0.4386, 0.573], ["O", 0.6329, 0.6828, 0.768], ["Sn", 0.7831, 0.8376, 0.5798], ["Sn", 0.2365, 0.7153, 0.8151], ["O", 0.6454, 0.0745, 0.6728], ["O", 0.5658, 0.4965, 0.5508], ["Sn", 0.3484, 0.9096, 0.7367], ["O", 0.522, 0.2962, 0.7007], ["O", 0.6178, 0.6367, 0.9727], ["Sn", 0.4542, 0.2971, 0.844], ["Sn", 0.0635, 0.2089, 0.6053], ["O", 0.9464, 0.8881, 0.8919], ["O", 0.7016, 0.7893, 0.5259], ["Sn", 0.6162, 0.3081, 0.755], ["Sn", 0.1154, 0.9429, 0.8877], ["O", 0.1652, 0.8479, 0.5082], ["Sn", 0.3577, 0.4269, 0.9137], ["O", 0.8561, 0.3448, 0.9865]]}, "structure_after_r2scan": {"lattice_angstrom": [[11.782, 0.0, 0.0], [0.0, 11.782, 0.0], [0.0, 0.0, 32.301]], "sites_fractional": [["Ga", 0.0035, 0.9921, 0.4491], ["In", 0.2122, 0.2251, 0.4554], ["Ga", 0.9471, 0.5177, 0.4638], ["In", 0.2662, 0.7774, 0.4516], ["Ga", 0.5029, 0.0106, 0.4566], ["In", 0.7441, 0.2585, 0.4653], ["Ga", 0.4963, 0.5302, 0.4544], ["In", 0.7615, 0.7518, 0.4652], ["As", 0.1008, 0.3824, 0.4148], ["As", 0.3847, 0.1372, 0.4119], ["As", 0.1175, 0.8742, 0.4031], ["As", 0.3878, 0.6426, 0.4057], ["As", 0.6088, 0.379, 0.4165], ["As", 0.8809, 0.1343, 0.4153], ["As", 0.6199, 0.8738, 0.416], ["As", 0.8725, 0.6323, 0.406], ["Ga", 0.9998, 0.2524, 0.3664], ["In", 0.2585, 0.0077, 0.364], ["Ga", 0.9991, 0.7469, 0.3623], ["In", 0.2473, 0.4974, 0.3676], ["Ga", 0.5014, 0.2551, 0.3658], ["In", 0.751, 0.002, 0.368], ["Ga", 0.5096, 0.76, 0.3639], ["In", 0.7432, 0.4933, 0.3654], ["As", 0.1151, 0.125, 0.3191], ["As", 0.385, 0.375, 0.3191], ["As", 0.1151, 0.625, 0.3191], ["As", 0.385, 0.875, 0.3191], ["As", 0.6151, 0.125, 0.3191], ["As", 0.885, 0.375, 0.3191], ["As", 0.6151, 0.625, 0.3191], ["As", 0.885, 0.875, 0.3191], ["Ga", 0.0, 0.0, 0.2736], ["In", 0.25, 0.25, 0.2736], ["Ga", 0.0, 0.5, 0.2736], ["In", 0.25, 0.75, 0.2736], ["Ga", 0.5, 0.0, 0.2736], ["In", 0.75, 0.25, 0.2736], ["Ga", 0.5, 0.5, 0.2736], ["In", 0.75, 0.75, 0.2736], ["As", 0.1151, 0.375, 0.228], ["As", 0.385, 0.125, 0.228], ["As", 0.1151, 0.875, 0.228], ["As", 0.385, 0.625, 0.228], ["As", 0.6151, 0.375, 0.228], ["As", 0.885, 0.125, 0.228], ["As", 0.6151, 0.875, 0.228], ["As", 0.885, 0.625, 0.228], ["Ga", 0.0, 0.25, 0.1824], ["In", 0.25, 0.0, 0.1824], ["Ga", 0.0, 0.75, 0.1824], ["In", 0.25, 0.5, 0.1824], ["Ga", 0.5, 0.25, 0.1824], ["In", 0.75, 0.0, 0.1824], ["Ga", 0.5, 0.75, 0.1824], ["In", 0.75, 0.5, 0.1824], ["As", 0.1151, 0.125, 0.1368], ["As", 0.385, 0.375, 0.1368], ["As", 0.1151, 0.625, 0.1368], ["As", 0.385, 0.875, 0.1368], ["As", 0.6151, 0.125, 0.1368], ["As", 0.885, 0.375, 0.1368], ["As", 0.6151, 0.625, 0.1368], ["As", 0.885, 0.875, 0.1368], ["Ga", 0.0072, 0.9996, 0.0911], ["In", 0.2553, 0.2373, 0.0867], ["Ga", 0.0023, 0.4933, 0.0929], ["In", 0.2525, 0.7504, 0.0912], ["Ga", 0.4974, 0.003, 0.0868], ["In", 0.7539, 0.2446, 0.0889], ["Ga", 0.5, 0.4991, 0.0933], ["In", 0.7452, 0.7535, 0.0907], ["As", 0.1068, 0.3661, 0.0461], ["As", 0.3794, 0.1107, 0.0333], ["As", 0.1356, 0.8881, 0.0445], ["As", 0.3827, 0.6158, 0.0478], ["As", 0.6082, 0.3758, 0.0483], ["As", 0.8972, 0.1183, 0.0439], ["As", 0.6138, 0.8744, 0.0412], ["As", 0.8817, 0.6154, 0.0505], ["Ga", 0.986, 0.2654, 0.9937], ["In", 0.2718, 0.9415, 0.9754], ["Ga", 0.0148, 0.7422, 0.017], ["In", 0.2405, 0.4938, 0.0043], ["Ga", 0.4815, 0.2744, 0.9981], ["In", 0.7801, 0.975, 0.9984], ["Ga", 0.5034, 0.727, 0.0018], ["In", 0.74, 0.5044, 0.0033], ["O", 0.0505, 0.4952, 0.513], ["O", 0.4851, 0.5528, 0.7215], ["O", 0.3768, 0.3799, 0.9759], ["O", 0.3027, 0.9627, 0.5704], ["Sn", 0.1288, 0.3607, 0.7154], ["Sn", 0.5949, 0.8964, 0.6767], ["O", 0.1764, 0.0427, 0.9332], ["O", 0.4135, 0.0558, 0.6303], ["Si", 0.7671, 0.3226, 0.8452], ["O", 0.6254, 0.1013, 0.4793], ["O", 0.4672, 0.9632, 0.7074], ["O", 0.8712, 0.6806, 0.8376], ["O", 0.0723, 0.0469, 0.7741], ["O", 0.1194, 0.6472, 0.9902], ["O", 0.7816, 0.0286, 0.7839], ["O", 0.0695, 0.269, 0.9461], ["O", 0.228, 0.9776, 0.6951], ["O", 0.7862, 0.9976, 0.5632], ["O", 0.7929, 0.2558, 0.8882], ["O", 0.9888, 0.2179, 0.5504], ["O", 0.8224, 0.1225, 0.9537], ["O", 0.4027, 0.3083, 0.5533], ["Sn", 0.466, 0.9084, 0.5864], ["Sn", 0.8445, 0.7791, 0.9307], ["Sn", 0.5975, 0.6565, 0.5442], ["O", 0.107, 0.2518, 0.8376], ["Sn", 0.7818, 0.5432, 0.629], ["O", 0.2176, 0.2049, 0.5863], ["Sn", 0.0234, 0.7489, 0.6211], ["O", 0.1429, 0.4196, 0.7758], ["O", 0.54, 0.9289, 0.8171], ["Sn", 0.8825, 0.7924, 0.6994], ["O", 0.1562, 0.8231, 0.9312], ["O", 0.7445, 0.6535, 0.9069], ["O", 0.9179, 0.5338, 0.7789], ["O", 0.2236, 0.0625, 0.8539], ["Sn", 0.4283, 0.4386, 0.6835], ["O", 0.0592, 0.3964, 0.597], ["O", 0.5778, 0.732, 0.6879], ["O", 0.3913, 0.7935, 0.9662], ["O", 0.0822, 0.6385, 0.808], ["O", 0.0579, 0.2505, 0.668], ["O", 0.7167, 0.6692, 0.5947], ["Sn", 0.3845, 0.9889, 0.8439], ["O", 0.3317, 0.6013, 0.791], ["Sn", 0.2473, 0.9921, 0.5121], ["O", 0.1759, 0.8202, 0.6125], ["O", 0.7432, 0.2444, 0.7177], ["O", 0.926, 0.875, 0.4771], ["O", 0.1122, 0.4789, 0.6724], ["O", 0.3201, 0.2578, 0.7991], ["O", 0.3255, 0.4332, 0.8508], ["O", 0.4241, 0.5852, 0.926], ["Sn", 0.6425, 0.0751, 0.8165], ["O", 0.2068, 0.8083, 0.7608], ["O", 0.3219, 0.0179, 0.7841], ["Si", 0.9503, 0.6564, 0.7987], ["O", 0.4527, 0.7403, 0.5657], ["O", 0.4876, 0.3813, 0.7928], ["O", 0.6079, 0.1866, 0.5991], ["Sn", 0.9554, 0.3789, 0.5404], ["O", 0.3076, 0.5542, 0.5595], ["O", 0.4859, 0.1294, 0.8465], ["O", 0.6189, 0.884, 0.6152], ["O", 0.4208, 0.3318, 0.6346], ["O", 0.7065, 0.4494, 0.9409], ["O", 0.9984, 0.9184, 0.7171], ["Sn", 0.4282, 0.4452, 0.5853], ["Sn", 0.2525, 0.9693, 0.6317], ["O", 0.3777, 0.8308, 0.6349], ["O", 0.4369, 0.7679, 0.7515], ["Sn", 0.3186, 0.4356, 0.7871], ["O", 0.707, 0.0345, 0.8689], ["O", 0.0273, 0.7223, 0.6812], ["O", 0.298, 0.4078, 0.7215], ["O", 0.8686, 0.8305, 0.6361], ["Sn", 0.6592, 0.0855, 0.5406], ["Sn", 0.3898, 0.7506, 0.9045], ["O", 0.6904, 0.4504, 0.7512], ["O", 0.3927, 0.5543, 0.6348], ["O", 0.8016, 0.6345, 0.6932], ["Sn", 0.5214, 0.7598, 0.8124], ["O", 0.932, 0.7619, 0.7658], ["Sn", 0.0743, 0.0706, 0.703], ["Sn", 0.2241, 0.5064, 0.5062], ["Sn", 0.8833, 0.2679, 0.6831], ["O", 0.5217, 0.9929, 0.5393], ["O", 0.5891, 0.2186, 0.9626], ["O", 0.31, 0.1489, 0.5119], ["O", 0.1128, 0.8531, 0.8339], ["O", 0.3629, 0.8102, 0.8308], ["O", 0.9495, 0.5836, 0.6192], ["O", 0.6599, 0.2621, 0.8213], ["O", 0.863, 0.2311, 0.6227], ["Si", 0.2823, 0.2494, 0.5453], ["O", 0.8567, 0.4329, 0.67], ["O", 0.8714, 0.3876, 0.4852], ["O", 0.3809, 0.9206, 0.9002], ["Sn", 0.3078, 0.6879, 0.6048], ["Sn", 0.016, 0.383, 0.8143], ["O", 0.5325, 0.6978, 0.8708], ["O", 0.9544, 0.7869, 0.5649], ["O", 0.3674, 0.923, 0.4758], ["Sn", 0.1469, 0.1918, 0.9004], ["Sn", 0.7447, 0.0721, 0.727], ["O", 0.8693, 0.307, 0.8122], ["O", 0.3684, 0.4714, 0.4794], ["O", 0.6572, 0.4224, 0.631], ["Sn", 0.7285, 0.3057, 0.5924], ["O", 0.1246, 0.07, 0.4766], ["O", 0.0991, 0.0553, 0.6363], ["Sn", 0.8345, 0.4927, 0.7281], ["O", 0.148, 0.6126, 0.6099], ["Sn", 0.1309, 0.6519, 0.9288], ["O", 0.2041, 0.4995, 0.9381], ["Sn", 0.196, 0.1461, 0.797], ["Sn", 0.7376, 0.2748, 0.9467], ["Sn", 0.8627, 0.5556, 0.8784], ["O", 0.7316, 0.2401, 0.5338], ["O", 0.0, 0.4666, 0.8664], ["O", 0.5115, 0.3929, 0.8939], ["O", 0.7468, 0.9147, 0.9375], ["O", 0.591, 0.1327, 0.7601], ["Sn", 0.8429, 0.0399, 0.9007], ["O", 0.9594, 0.3558, 0.7328], ["Sn", 0.0203, 0.7583, 0.5073], ["Sn", 0.0566, 0.8815, 0.7744], ["O", 0.1643, 0.1984, 0.734], ["Si", 0.5317, 0.6789, 0.7304], ["O", 0.8949, 0.6473, 0.4969], ["O", 0.3077, 0.259, 0.8988], ["O", 0.9035, 0.8197, 0.9861], ["Si", 0.0675, 0.5078, 0.627], ["O", 0.7461, 0.8983, 0.7086], ["O", 0.9055, 0.1069, 0.7009], ["O", 0.2029, 0.3337, 0.5166], ["Sn", 0.593, 0.5583, 0.9165], ["O", 0.9618, 0.6472, 0.9199], ["O", 0.0049, 0.0856, 0.8829], ["O", 0.1596, 0.6531, 0.4823], ["O", 0.2445, 0.6748, 0.8799], ["O", 0.7413, 0.4563, 0.8553], ["Sn", 0.5156, 0.1794, 0.6525], ["O", 0.5993, 0.6235, 0.4834], ["O", 0.8244, 0.4384, 0.5746], ["O", 0.6165, 0.6801, 0.7716], ["Sn", 0.7802, 0.838, 0.5819], ["Sn", 0.228, 0.7113, 0.8168], ["O", 0.6389, 0.0699, 0.6746], ["O", 0.5648, 0.4978, 0.5582], ["Sn", 0.3371, 0.9059, 0.7377], ["O", 0.5156, 0.295, 0.7024], ["O", 0.6097, 0.6355, 0.9746], ["Sn", 0.4368, 0.2932, 0.8475], ["Sn", 0.0561, 0.2112, 0.6064], ["O", 0.9332, 0.8868, 0.8942], ["O", 0.6972, 0.7903, 0.5286], ["Sn", 0.611, 0.3049, 0.7571], ["Sn", 0.1007, 0.9392, 0.8893], ["O", 0.164, 0.8475, 0.5122], ["Sn", 0.346, 0.4261, 0.9156], ["O", 0.8501, 0.3444, 0.9862]]}, "definitions": "The barrier for holes is the channel's valence edge less the insulator's, and that for electrons is the insulator's conduction edge less the channel's. By our own rule, the glass's valence edge passes over one filled level for every 20 anions, which in oxides usually puts it 0.2 to 0.7 eV under the highest, and with nitrogen can put it further. Its conduction edge passes over up to as many empty levels that are spread over fewer than ten atoms.", "notes_on_the_results": {"why_null": "Most of this design's stacks have no gap, so charge can cross their interfaces and pin the line-up. The mean barriers are left null, as are those of each stack with no gap."}, "run_times": ["r²SCAN and HSE06 on the channel's crystal in our DFT code (8 atoms): 279 s on 16 vCPUs (AMD EPYC).", "melt, quench and vibrations of the glass with PET-MAD, 6 runs (111 atoms): 1,186 to 2,713 s each on 4 vCPUs (AMD EPYC, Intel Xeon).", "r²SCAN relaxation of the glass in our DFT code, 6 runs (111 atoms): 157 to 743 s each on 16 vCPUs (AMD EPYC, Intel Xeon).", "levels of the glass in our DFT code, once with HSE06 and twice with dielectric-dependent PBE0, 6 runs (111 atoms): 330 to 728 s each on 16 vCPUs (AMD EPYC, Intel Xeon).", "melt and quench of the insulator on the channel with PET-MAD, 10 runs (250 atoms): 795 to 1,594 s each on 16 vCPUs (AMD EPYC, Intel Xeon).", "r²SCAN relaxation of the stack in our DFT code, 10 runs (250 atoms): 312 to 698 s each on 16 vCPUs (AMD EPYC, Intel Xeon)."]}